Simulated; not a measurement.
{"formula": "ZnGaON", "space_group": "Pmc2_1", "property": "effective masses", "method": {"name": "r²SCAN without spin–orbit coupling or phonons, as the bare bands' conductivity masses, averaged over each edge's carriers at 300 K", "program": "The DFT code and BoltzTraP2 26.3.1"}, "notes": ["A carrier's mass is the harmonic mean over directions.", "The distance to the next band is the least at one k-point, among the states within 0.1 eV of the edge.", "Coordinates of k are in the reciprocal axes of the conventional cell.", "The remaining notes are on the crystal's structure and ground state.", "The gap of an oxide of Zn, Cd, In or tetravalent Sn in r²SCAN is often half the real one."], "caution": "Some of these results are doubtful; see the notes after them.", "structure": {"cell": {"a": 3.227, "b": 5.541, "c": 5.229}, "sites": [["Zn", "2a", 0, 0.175, 0], ["Ga", "2b", 0.5, 0.3482, 0.4839], ["O", "2a", 0, 0.1805, 0.6009], ["N", "2b", 0.5, 0.3368, 0.1234]], "relaxed_in": "r²SCAN", "starting_structure": "a calculated one from the Materials Project"}, "values": {"electron_mass_mₑ": 0.18, "electron_masses_by_direction_mₑ": {"along a": 0.18, "along c": 0.18, "along b": 0.19}, "electron_density_of_states_mass_mₑ": 0.17, "effective_density_of_conduction_states_at_300_K_per_cm3": 1.8e+18, "conduction_bottom_at": "Γ", "distance_to_the_next_conduction_band_eV": 2.69, "hole_mass_mₑ": 1.0, "hole_masses_by_direction_mₑ": {"along a": 0.39, "along c": 2.8, "along b": 26}, "hole_density_of_states_mass_mₑ": 3.2, "effective_density_of_valence_states_at_300_K_per_cm3": 1.4e+20, "valence_top_at": "near k = (0, 0.24, 0)", "distance_to_the_next_valence_band_eV": 0.08}, "ground_state": {"method": "r²SCAN", "program": "dft", "energy_above_hull_meV_per_atom": 76, "magnetic_order": "none"}, "notes_on_the_results": {"notes": ["The gap of these bands, 0.80 eV, is well under HSE06's with spin–orbit coupling, 1.79, so a light band's mass is probably too light.", "The remaining notes are on the crystal's structure and ground state.", "The crystal lies 76 meV per atom above another structure of this formula, one from our own calculations in space group P3m1."], "on_the_method": {"known_error": "These bands' gap is far from HSE06's, which our tests don't cover, and a light band's mass can then be off by a factor of two or more."}}, "run_times": {"this_property": ["r²SCAN single point with band energies, 5 runs (8 atoms, 224 k-points): from 11 s (bands at 1 k-point) to 24 s (bands at 257 k-points) on 4 vCPUs (AMD EPYC), summing to 80 s.", "r²SCAN single point with band energies, 2 runs (8 atoms, 224 k-points, bands at 320 k-points): 6 to 12 s each on 16 vCPUs (AMD EPYC).", "BoltzTraP2, band interpolation and Boltzmann transport (8 atoms, 3 bands, 553 irreducible k-points): 42 s on 4 vCPUs (AMD EPYC).", "Together these used 13 vCPU-minutes."]}}